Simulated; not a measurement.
{"formula": "ZnTeO3", "space_group": "Pbca", "property": "phonon spectrum", "method": {"name": "harmonic phonons by finite displacements in r²SCAN", "program": "The DFT code for the forces and phonopy 4.13 for the interpolation, with our own scripts for the force constants and sums", "known_error": "In our tests of r²SCAN on insulators without moments, the highest optical frequency at Γ, without any longitudinal shift, was typically 1.3% from the measured one (91 crystals) and the entropy at 298 K 1.2% (62), with nine in ten within about 6 and 4%, but one soft polar mode was 30% too low."}, "notes": ["The force constants are from frozen waves at 8 distinct wavevectors, on a superlattice that is at least 12 Å across.", "The LO–TO splitting is from Born charges and ε∞ found by perturbation theory with r²SCAN.", "The sums over the modes are given whether or not the crystal survives to each temperature, and leave out anharmonicity and thermal expansion.", "An instability between the calculated wavevectors could be missed, as could a weak one to a uniform strain.", "The Debye temperature is that of a Debye spectrum with the same mean frequency, and can lie far from the usual one, which rests on the sound waves.", "The dispersion's lines are in the reciprocal axes of the conventional cell, and run from Γ up to the wave that doubles the primitive cell. A point with * is interpolated, which is least sure for the lowest branches, and can make a real mode imaginary. At ζ = 0 the longitudinal modes have their shift for that direction. Only the lowest and the highest modes are listed, and … stands for the rest.", "Wavevectors q are in the reciprocal axes of the conventional cell.", "The values leave out spin–orbit coupling.", "The remaining notes are on the crystal's structure and ground state.", "The gap in r²SCAN is typically 20 to 30% too narrow, by our tests."], "caution": "The crystal's structure or ground state is in some doubt; see the notes after the results.", "structure": {"cell": {"a": 6.343, "b": 12.316, "c": 7.375}, "sites": [["Zn", "8c", 0.1208, 0.09, 0.1099], ["Te", "8c", 0.0903, 0.1433, 0.5619], ["O", "8c", 0.0297, 0.5899, 0.1567], ["O", "8c", 0.1561, 0.5649, 0.5364], ["O", "8c", 0.1954, 0.2245, 0.9734]], "relaxed_in": "r²SCAN", "starting_structure": "a measured one from the Crystallography Open Database"}, "values": {"has_imaginary_modes": false, "highest_frequency_cm-1": 793, "optical_frequencies_at_gamma_cm-1": [39, 40, 54, 56, 63, 68, 80, 82, 82, 88, 93, 95, 96, 97, 99, 105, 107, 112, 114, 115, 116, 121, 124, 126, 127, 129, 130, 137, 138, 138, 140, 145, 148, 149, 151, 153, 154, 158, 159, 178, 187, 187, 193, 201, 202, 203, 211, 219, 220, 221, 222, 227, 228, 237, 238, 243, 243, 250, 256, 263, 269, 278, 289, 301, 302, 304, 308, 309, 317, 343, 348, 348, 351, 364, 366, 370, 382, 392, 394, 399, 416, 420, 428, 449, 452, 460, 474, 476, 476, 484, 486, 489, 496, 643, 643, 648, 655, 661, 665, 667, 668, 669, 670, 679, 681, 685, 694, 726, 727, 736, 741, 756, 772, 772, 772, 773, 784], "frequencies_at_zone_boundary_cm-1": {"q = (0, 1/2, 0)": [22, 22, 40, 40, 62, 62, 67, 67, 67, 67, 83, 83, 89, 89, 91, 91, 93, 93, 102, 102, 115, 115, 118, 118, 120, 120, 124, 124, 134, 134, 140, 140, 140, 140, 142, 142, 147, 147, 154, 154, 161, 161, 184, 184, 196, 196, 198, 198, 212, 212, 216, 216, 220, 220, 225, 225, 240, 240, 244, 244, 262, 262, 262, 262, 288, 288, 299, 299, 311, 311, 328, 328, 346, 346, 351, 351, 366, 366, 376, 376, 389, 389, 403, 403, 427, 427, 454, 454, 469, 469, 477, 477, 491, 491, 493, 493, 646, 646, 658, 658, 666, 666, 668, 668, 670, 670, 680, 680, 706, 706, 738, 738, 738, 738, 772, 772, 773, 773, 784, 784], "q = (0, 0, 1/2)": [30, 30, 44, 44, 53, 53, 63, 63, 69, 69, 83, 83, 92, 92, 96, 96, 97, 97, 111, 111, 112, 112, 118, 118, 121, 121, 123, 123, 132, 132, 133, 133, 143, 143, 145, 145, 149, 149, 154, 154, 172, 172, 174, 174, 183, 183, 203, 203, 213, 213, 222, 222, 224, 224, 227, 227, 233, 233, 237, 237, 261, 261, 265, 265, 289, 289, 297, 297, 310, 310, 314, 314, 350, 350, 357, 357, 362, 362, 375, 375, 396, 396, 400, 400, 441, 441, 445, 445, 466, 466, 479, 479, 483, 483, 497, 497, 642, 642, 646, 646, 666, 666, 674, 674, 681, 681, 684, 684, 686, 686, 716, 716, 756, 756, 760, 760, 774, 774, 774, 774], "q = (1/2, 0, 0)": [52, 52, 58, 58, 68, 68, 72, 72, 75, 75, 85, 85, 89, 89, 92, 92, 100, 100, 103, 103, 106, 106, 108, 108, 121, 121, 121, 121, 127, 127, 133, 133, 135, 135, 146, 146, 161, 161, 164, 164, 173, 173, 180, 180, 180, 180, 192, 192, 213, 213, 213, 213, 219, 219, 225, 225, 246, 246, 250, 250, 265, 265, 275, 275, 290, 290, 299, 299, 318, 318, 319, 319, 346, 346, 347, 347, 372, 372, 380, 380, 399, 399, 403, 403, 447, 447, 453, 453, 458, 458, 458, 458, 485, 485, 507, 507, 635, 635, 639, 639, 663, 663, 665, 665, 672, 672, 676, 676, 712, 712, 715, 715, 745, 745, 748, 748, 791, 791, 792, 792], "q = (0, 1/2, 1/2)": [54, 54, 54, 54, 56, 56, 56, 56, 76, 76, 76, 76, 92, 92, 92, 92, 100, 100, 100, 100, 114, 114, 114, 114, 122, 122, 122, 122, 130, 130, 130, 130, 144, 144, 144, 144, 153, 153, 153, 153, 170, 170, 170, 170, 198, 198, 198, 198, 215, 215, 215, 215, 226, 226, 226, 226, 236, 236, 236, 236, 266, 266, 266, 266, 288, 288, 288, 288, 314, 314, 314, 314, 352, 352, 352, 352, 374, 374, 374, 374, 394, 394, 394, 394, 445, 445, 445, 445, 465, 465, 465, 465, 496, 496, 496, 496, 645, 645, 645, 645, 669, 669, 669, 669, 683, 683, 683, 683, 706, 706, 706, 706, 758, 758, 758, 758, 774, 774, 774, 774], "q = (1/2, 1/2, 0)": [55, 55, 55, 55, 70, 70, 70, 70, 77, 77, 77, 77, 92, 92, 92, 92, 106, 106, 106, 106, 113, 113, 113, 113, 119, 119, 119, 119, 126, 126, 126, 126, 140, 140, 140, 140, 161, 161, 161, 161, 174, 174, 174, 174, 187, 187, 187, 187, 215, 215, 215, 215, 219, 219, 219, 219, 248, 248, 248, 248, 267, 267, 267, 267, 301, 301, 301, 301, 314, 314, 314, 314, 351, 351, 351, 351, 371, 371, 371, 371, 402, 402, 402, 402, 450, 450, 450, 450, 459, 459, 459, 459, 496, 496, 496, 496, 638, 638, 638, 638, 662, 662, 662, 662, 674, 674, 674, 674, 715, 715, 715, 715, 747, 747, 747, 747, 792, 792, 792, 792], "q = (1/2, 1/2, 1/2)": [58, 58, 58, 58, 67, 67, 67, 67, 80, 80, 80, 80, 91, 91, 91, 91, 110, 110, 110, 110, 111, 111, 111, 111, 119, 119, 119, 119, 130, 130, 130, 130, 143, 143, 143, 143, 158, 158, 158, 158, 175, 175, 175, 175, 184, 184, 184, 184, 218, 218, 218, 218, 219, 219, 219, 219, 248, 248, 248, 248, 266, 266, 266, 266, 301, 301, 301, 301, 315, 315, 315, 315, 350, 350, 350, 350, 372, 372, 372, 372, 404, 404, 404, 404, 449, 449, 449, 449, 460, 460, 460, 460, 492, 492, 492, 492, 638, 638, 638, 638, 659, 659, 659, 659, 680, 680, 680, 680, 709, 709, 709, 709, 745, 745, 745, 745, 791, 791, 791, 791], "q = (1/2, 0, 1/2)": [60, 60, 60, 60, 66, 66, 66, 66, 77, 77, 77, 77, 91, 91, 91, 91, 105, 105, 105, 105, 114, 114, 114, 114, 119, 119, 119, 119, 130, 130, 130, 130, 146, 146, 146, 146, 159, 159, 159, 159, 175, 175, 175, 175, 186, 186, 186, 186, 214, 214, 214, 214, 221, 221, 221, 221, 248, 248, 248, 248, 268, 268, 268, 268, 296, 296, 296, 296, 318, 318, 318, 318, 348, 348, 348, 348, 376, 376, 376, 376, 402, 402, 402, 402, 449, 449, 449, 449, 459, 459, 459, 459, 493, 493, 493, 493, 636, 636, 636, 636, 664, 664, 664, 664, 679, 679, 679, 679, 708, 708, 708, 708, 745, 745, 745, 745, 791, 791, 791, 791]}, "dispersion_cm-1": {"(ζ, 0, 0)": {"ζ = 0": [0, 0, 0, 39, 40, 54, 56, 63, 68, 80, 82, 82, 88, 93, 96, 97, 99, "…", 772, 772, 772, 773, 784], "ζ = 1/4*": [26, 37, 47, 48, 52, 59, 60, 67, 74, 77, 81, 88, 90, 90, 93, 94, "…", 767, 781, 782, 789, 791], "ζ = 1/2": [52, 52, 58, 58, 68, 68, 72, 72, 75, 75, 85, 85, 89, 89, 92, 92, 100, 100, 103, 103, 106, 106, 108, 108, 121, 121, 121, 121, 127, 127, "…", 715, 715, 745, 745, 748, 748, 791, 791, 792, 792]}, "(0, ζ, 0)": {"ζ = 0": [0, 0, 0, 39, 40, 54, 62, 63, 68, 80, 82, 82, 88, 93, 95, 96, 97, "…", 772, 772, 773, 783, 784], "ζ = 1/4*": [11, 21, 33, 35, 48, 56, 58, 65, 69, 81, 84, 84, 88, 90, 90, "…", 772, 772, 773, 783, 784], "ζ = 1/2": [22, 22, 40, 40, 62, 62, 67, 67, 67, 67, 83, 83, 89, 89, 91, 91, 93, 93, 102, 102, 115, 115, 118, 118, 120, 120, 124, 124, 134, 134, "…", 738, 738, 738, 738, 772, 772, 773, 773, 784, 784]}, "(0, 0, ζ)": {"ζ = 0": [0, 0, 0, 39, 40, 54, 56, 63, 68, 80, 82, 82, 88, 93, 95, 96, 97, "…", 772, 772, 772, 773, 784], "ζ = 1/4*": [17, 23, 36, 37, 42, 55, 59, 63, 67, 77, 82, 85, 88, 91, 96, "…", 771, 773, 773, 774, 778], "ζ = 1/2": [30, 30, 44, 44, 53, 53, 63, 63, 69, 69, 83, 83, 91, 91, 96, 96, 97, 97, 111, 111, 112, 112, 117, 117, 121, 121, 123, 123, 132, 132, "…", 716, 716, 756, 756, 760, 760, 774, 774, 775, 775]}}, "density_of_states": {"bin_width_cm-1": 40, "percent_of_modes": [1, 8, 13, 11, 7, 8, 6, 6, 4, 5, 2, 6, 3, 0, 0, 1, 8, 4, 3, 4]}, "mean_frequency_cm-1": 324, "mean_frequency_by_element_cm-1": {"Zn": 173, "Te": 183, "O": 421}, "debye_temperature_of_the_mean_frequency_K": 622, "widest_gap_cm-1": 124, "branch_groups": [{"branches": 72, "range_cm-1": [0, 336], "kinetic_energy_percent": {"O": 40, "Zn": 31, "Te": 29}}, {"branches": 24, "range_cm-1": [343, 511], "kinetic_energy_percent": {"O": 89}}, {"branches": 24, "range_cm-1": [635, 793], "kinetic_energy_percent": {"O": 92}}], "zero_point_energy_meV_per_atom": 60.3, "vibrational_free_energy_meV_per_atom": {"50 K": 60, "100 K": 57, "200 K": 45, "298 K": 24, "600 K": -77, "1000 K": -266}, "vibrational_entropy_J_per_K_mol_atoms": {"50 K": 2.4, "100 K": 7.5, "200 K": 16.6, "298 K": 23.9, "600 K": 39.1, "1000 K": 51.2}, "isochoric_heat_capacity_J_per_K_mol_atoms": {"50 K": 4.7, "100 K": 10.1, "200 K": 16.4, "298 K": 19.7, "600 K": 23.3, "1000 K": 24.3}, "isochoric_specific_heat_at_298_K_J_per_g_K": 0.409, "mean_on_site_force_constant_N_per_m": {"Zn": 151, "Te": 483, "O": 213}, "rms_displacement_along_one_axis_at_298_K_Å": {"Zn": 0.1, "Te": 0.088, "O": 0.111}, "rms_displacement_along_one_axis_at_0_K_Å": {"Zn": 0.045, "Te": 0.035, "O": 0.062}, "rms_displacement_by_axis_at_298_K_Å": {"Zn": {"a": 0.105, "b": 0.088, "c": 0.107}, "Te": {"a": 0.085, "b": 0.087, "c": 0.091}, "O": {"a": 0.101, "b": 0.104, "c": 0.127}}}, "ground_state": {"method": "r²SCAN", "program": "dft", "energy_above_hull_meV_per_atom": 0, "magnetic_order": "none"}, "notes_on_the_results": {"notes": ["The optical frequencies at Γ are without the shift of the longitudinal modes, which takes none above the highest.", "The zone's boundary is listed only where a wave doubles the cell. The softest mode there has 49% of its kinetic energy on Te, 30% on Zn and 21% on O, and moves the atoms mostly along c.", "The remaining notes are on the crystal's structure and ground state.", "Learned potentials relaxed some other structures of this formula and put them higher, and DFT didn't calculate them, so one may still be lower."]}, "run_times": {"this_property": ["r²SCAN single point (40 atoms, 32 k-points): 2.3 min on 4 vCPUs (AMD EPYC).", "r²SCAN single point, 135 runs: from 22 s (40 atoms, 32 k-points) to 63 s (80 atoms, 16 k-points) on 16 vCPUs (AMD EPYC), summing to 96 min.", "r²SCAN DFPT permittivity and Born charges with their ground state (40 atoms, 18 k-points, further k-points of its own for the field's response): 54 s on 16 vCPUs (AMD EPYC).", "phonopy, phonon spectrum and thermal properties from given force constants (40 atoms): 7 s on 4 vCPUs (AMD EPYC).", "phonopy, phonon density of states from given force constants (40 atoms): 3 s on 4 vCPUs (AMD EPYC).", "phonopy, phonon dispersion from given force constants (40 atoms): 2 s on 4 vCPUs (AMD EPYC).", "Together these used 26 vCPU-hours."]}}